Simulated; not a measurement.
{"formula": "K3Ba2NpO6", "space_group": "C2/m", "property": "band gap", "method": {"name": "HSE06, without phonons or spin–orbit coupling", "program": "dft", "known_error": "We have no test on such magnets, and in our tests on four magnetic dioxides of actinides HSE06 missed the measured gap by 0.3 eV on average."}, "notes": ["The least direct gap is taken within one spin.", "HSE06's band edges were sought on its k-mesh, at points where the ground state's bands lie at or near their edges, and where its own levels pointed to a narrower gap. So a place that symmetry doesn't fix is usually taken from those bands, and is only rough.", "Spin–orbit coupling, which is left out, splits a partly filled f shell, and may change this gap markedly.", "Coordinates of k are in the reciprocal axes of the conventional cell.", "The remaining notes are on the crystal's structure and ground state.", "A partly filled 5f shell has several states in r²SCAN, and a calculation can end in one that is up to 0.1 eV per atom above the lowest, with another gap and another ranking of the magnetic orders.", "The ground state's moments on neptunium are the spins alone, without the orbital moments that spin–orbit coupling brings. The real moments on neptunium, and their order, may be quite different, or they may vanish.", "r²SCAN puts the filled 5f levels of neptunium too high and the empty ones too low, so the real gap may be much wider than r²SCAN's, as it was by 1.5 to 2 eV in our tests of three dioxides.", "r²SCAN can choose the wrong magnetic order, or give one to a crystal that really has none."], "caution": "The crystal's structure or ground state is in some doubt; see the notes after the results.", "values": {"band_gap_eV": 3.09, "gap_type": "indirect", "valence_top_at": "near k = (0.57, 0, −0.45)", "conduction_bottom_at": "near k = (0, 0.76, 0)", "least_direct_gap_eV": 3.16, "least_direct_gap_at": "zone-boundary point k = (0.5, 0.5, −0.5)", "band_gap_with_spin_orbit_eV": null}, "structure": {"cell": {"a": 6.575, "b": 11.383, "c": 6.537, "beta": 109.59}, "sites": [["K", "2a", 0, 0, 0], ["K", "4g", 0, 0.3421, 0], ["Ba", "4h", 0, 0.1673, 0.5], ["Np", "2d", 0, 0.5, 0.5], ["O", "4i", 0.2869, 0, 0.692], ["O", "8j", 0.2048, 0.3629, 0.6981]], "relaxed_in": "r²SCAN", "starting_structure": "a calculated one from the Alexandria database"}, "ground_state": {"method": "r²SCAN", "program": "dft", "energy_above_hull_meV_per_atom": 0, "band_gap_eV": 1.13, "band_gap_with_spin_orbit_eV": 0.97, "magnetic_order": "ferromagnetic", "kind_of_order_is_decided_in_this_method": false}, "notes_on_the_results": {"notes": ["Both edges belong to the majority spin.", "HSE06 with spin–orbit coupling isn't set up here for magnets. The change that the coupling makes in r²SCAN would leave a gap of 2.93 eV, but what it does to this partly filled shell there needn't hold in HSE06.", "The remaining notes are on the crystal's structure and ground state.", "The magnetic order is undecided, since the lowest states are too close to rank with confidence."]}, "run_times": {"this_property": ["HSE06 single point with band energies, 2 runs (12 atoms, 36 k-points, bands at 5 k-points, spin-polarised): 3.6 to 4.1 min each on 16 vCPUs (AMD EPYC).", "PBEsol+U single point, 2 runs (12 atoms, 18 k-points, spin-polarised): 9 to 10 s each on 4 vCPUs (AMD EPYC).", "PBEsol+U search for the lowest filling of the orbitals (12 atoms, 18 k-points, spin-polarised, light settings): 24 s on 4 vCPUs (AMD EPYC).", "Together these used 2.1 vCPU-hours."]}}